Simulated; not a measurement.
{"formula": "NaNpBr5", "space_group": "C2/c", "property": "refractive index and optical absorption", "method": {"name": "r²SCAN+rVV10 by independent particles, moved to HSE06's gap, without excitons, local fields, phonons or spin–orbit coupling", "program": "dft", "known_error": "We have no test on magnets, and in our tests on 54 other crystals with direct gaps over 1.2 eV, it missed the refractive index measured below the gap by 3% on average."}, "notes": ["In a magnet one shift for all transitions is crude, and those within an ion's own shell, which colour many such crystals, are missing. With Np, spin–orbit coupling could lower the edge by anything from almost nothing to about 1.2 eV, and no value from this spectrum is corrected for that. If p, d or f levels of Np form a band edge, spin–orbit coupling mixes them, which can brighten a weak or forbidden transition, though not one that parity forbids, and can shrink the spread between polarisations. r²SCAN+rVV10 misplaces the f levels of Np, so the transitions from or to them are unreliable.", "Spin–orbit coupling, which is left out, splits a partly filled f shell, and may change the gap and this spectrum markedly.", "The onsets share the error of HSE06's gap. We have no test on such magnets, and in our tests on four magnetic dioxides of actinides HSE06 missed the measured gap by 0.3 eV on average.", "Coordinates of k are in the reciprocal axes of the conventional cell.", "The remaining notes are on the crystal's structure and ground state.", "A partly filled 5f shell has several states in r²SCAN, and a calculation can end in one that is up to 0.1 eV per atom above the lowest, with another gap and another ranking of the magnetic orders.", "The ground state's moments on neptunium are the spins alone, without the orbital moments that spin–orbit coupling brings. The real moments on neptunium, and their order, may be quite different, or they may vanish.", "r²SCAN puts the filled 5f levels of neptunium too high and the empty ones too low, so the real gap may be much wider than r²SCAN's, as it was by 1.5 to 2 eV in our tests of three dioxides.", "With spin–orbit coupling a gap in r²SCAN+rVV10 is usually too narrow, so it needn't be nearer the real one than the gap without.", "r²SCAN+rVV10 can choose the wrong magnetic order, or give one to a crystal that really has none."], "caution": "The crystal's structure or ground state is in some doubt; see the notes after the results.", "values": {"refractive_index_at_long_wavelengths": 1.88, "electronic_permittivity": 3.54, "refractive_index_at_589_nm": 1.95, "refractive_index_at_589_nm_by_polarisation": {"at 54° from c": 1.87, "along b": 1.98, "at 29° from a": 1.99}, "birefringence_at_long_wavelengths": 0.101, "birefringence_at_589_nm": 0.125, "abbe_number": 16, "onset_of_direct_absorption_at_1_per_μm_eV": 3.18, "onset_above_band_gap_eV": 0.41, "onset_of_direct_absorption_at_10_per_μm_eV": 3.57, "direct_absorption_at_589_nm_per_μm": 0, "efficiency_of_an_ideal_solar_cell_0.5_μm_thick_by_direct_absorption_percent": 2.9}, "structure": {"cell": {"a": 10.369, "b": 9.062, "c": 10.98, "beta": 114.38}, "sites": [["Na", "4e", 0, 0.0914, 0.25], ["Np", "4c", 0.25, 0.25, 0], ["Br", "4e", 0, 0.746, 0.25], ["Br", "8f", 0.0921, 0.3361, 0.1316], ["Br", "8f", 0.1956, 0.0394, 0.5255]], "relaxed_in": "r²SCAN+rVV10", "starting_structure": "a calculated one from the Alexandria database"}, "ground_state": {"method": "r²SCAN+rVV10", "program": "dft", "energy_above_hull_meV_per_atom": 48, "magnetic_order": "antiferromagnetic"}, "notes_on_the_results": {"notes": ["Every transition is moved up by 1.39 eV, which makes the least direct gap 2.83 eV, as in HSE06. The band gap in HSE06 is 2.77 eV, and without phonons nothing is absorbed between the two.", "The transition across r²SCAN+rVV10's least direct gap, at the zone-boundary point k = (1, 0, −0.5), is forbidden or nearly so: its Kane energy 2|p|²/m is under 0.01 eV. No transition at that point up to 3.0 eV higher has a mean Kane energy of 1 eV.", "Direct absorption that is under 1 per μm, but can still matter in a thick piece, begins at the least direct gap of 2.83 eV.", "Some polarisation reaches 1 per μm at 3.15 eV, and at 3.53 eV all of them do, a spread of 0.38 eV. The first polarisation lies along a and the last at 55° from c, 61° apart. In between, the strongest absorption falls back to 0.40 per μm, at 3.41 eV.", "Up to 10 eV, the mean ε₂, smoothed by 0.1 eV, has 5 peaks, of which the lowest in energy and the most prominent are 1.5 at 3.7 eV, 1.6 at 4.8 eV, 3.2 at 5.7 eV and 3.3 at 7.6 eV.", "Sunlight (AM1.5G) offers 3.3 mA/cm² above the band gap of 2.77 eV, of which a film 500 nm thick on a mirror, with no reflection at its front, absorbs 1.3 by direct transitions. With only the radiative loss of a perfect absorber with that gap, a film's efficiency would be 2.9%.", "The remaining notes are on the crystal's structure and ground state.", "The crystal's relaxation moved far from the starting structure."]}, "run_times": {"this_property": ["HSE06 single point with band energies, 2 runs (14 atoms, 18 k-points, spin-polarised): 4.8 min (bands at 5 k-points) and 9.1 min (bands at 7 k-points) on 16 vCPUs.", "PBEsol+U single point, 2 runs (14 atoms, 9 k-points, spin-polarised): 19 s to 3.4 min each on 4 vCPUs (Intel Xeon).", "PBEsol+U search for the lowest filling of the orbitals (14 atoms, 9 k-points, spin-polarised, light settings): 3.6 min on 4 vCPUs (Intel Xeon).", "r²SCAN+rVV10 single point with independent-particle optics (14 atoms, 96 k-points, 105 empty bands, k·p interpolation between the k-points, spin-polarised): 15 min on 32 vCPUs (Intel Xeon).", "r²SCAN+rVV10 single point with independent-particle optics (14 atoms, 96 k-points, 1 k-point for the optics, 48 empty bands, spin-polarised): 12 min on 16 vCPUs (Intel Xeon).", "Together these used 16 vCPU-hours."]}}